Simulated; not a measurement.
{"film": "amorphous In–Ga–Zn oxide (In:Ga:Zn = 5:1:6)", "defect": "two H in an oxygen vacancy", "method": "Plane-wave PAW DFT in VASP 6.6.1, with the potentials In_d, Ga_d_GW, Zn, O and H, at 450 eV, in a periodic amorphous cell of about 72 metal atoms, made self-consistent at the one k-point (¼, ¼, ¼). Each run begins with a rough one in PBEsol, which in a charged cell gives a BRMIX warning, as it starts from neutral atoms. Every run is a single point at a structure that r²SCAN relaxed in our DFT code, in a cell that a learned potential had quenched. A defect's structure is a minimum from a search about one site. It needn't be the lowest there, nor its charge the stable one. The cell has one defect for about 100 O, and a uniform background cancels any charge. Its O are matched to the perfect film's by the least movement, which also names any vacant site, and a distance from the defect is from the nearest of that site and its H. r²SCAN and LAK are meta-GGAs, and HSE06 is a screened hybrid. A quadrupole coupling, as NMR sees it, is C_Q = eQV_zz/h, where V_zz is the largest principal value in size of the electric field gradient at the nucleus, with the atoms at rest and no spin. η is that tensor's asymmetry, from 0 to 1, and near 1 the sign of C_Q means little. Q is 2.85783 for ²H, −25.58 for ¹⁷O, 772 for ¹¹⁵In, 107 for ⁷¹Ga and 122 for ⁶⁷Zn, in mb (Pyykkö, Mol. Phys. 116, 1328, 2018), the last good to 8%. The cores are frozen, so their polarisation is left out. The atoms described are any H, any hydroxyl's O, the nearest metal to any H on metal and, where electrons are trapped, the nearby metal or pair of metals whose spheres gain most s electrons in r²SCAN. Beside an H, those must also match the metals that hold the electrons in our DFT code. If that leaves no O or no metal, the most changed one is added, which is that within 4 Å whose 1s level the defect moves most, up or down. In, Ga and Zn count as bonded to O within 2.65, 2.35 and 2.5 Å, and to H within 2.45, 2.2 and 2.25, and H to O within 1.3.", "film's_making": "The film is modelled by 7 cubic, periodic and stoichiometric cells of 162 atoms, with no surface and no hydrogen of their own. A learned potential cooled each from a melt, at 10 K/ps from 1,900 to 700 K, at no pressure. 1 more of this film's cells was dropped for beginning to crystallise. r²SCAN relaxed the cells to zero pressure, though a cube keeps a shear stress of about 1 GPa, and aged them: it put a vacancy (neutral, and +2) or a proton at each O, or a hydride beside each metal atom, relaxed, undid that and relaxed again, and kept any form that was over 0.04 eV lower with no O–O or metal–metal bond. A wider search can still find lower ones. A sputtered or ALD film isn't made so, and its structure may differ.", "known_errors": "Against PySCF's r²SCAN with all electrons in 11 small molecules, the gradients at In, Ga and Zn were on average 10 to 12% too small with the usual potentials, and 2 to 4% with semicore ones, which free the next s and p shells. With either they were about 4% too small at O, and 3% too large at H. In four cells of amorphous InGaZnO₄, semicore potentials raised In's by 10%, Ga's by 9% and Zn's by 4%. No value here is corrected for that. In five defects' cells with the usual potentials, a cutoff of 600 eV or four k-points moved an element's in r²SCAN by under 1% on average. No larger cell was tried, and no second code has repeated a film.", "lab_check": "Against seven measured couplings of Zn, Ga and O in crystalline oxides and hydroxides, r²SCAN's median miss was 20%, which misses our bar of 15%, LAK's 20% and HSE06's 18%. r²SCAN's were 20 to 26% too small at three Ga, 43% at the one Zn, and up to 17% too large at three O. With semicore potentials, which we tried afterwards, its median miss was 18%. We found none at In or H, or in a film.", "series": "Quadrupole couplings: pairs of H in oxygen vacancies in amorphous In–Ga–Zn oxide (In:Ga:Zn = 5:1:6)", "cell": {"name": "cell 3, site 73", "atoms_with_no_defect": "In30 Ga6 Zn36 O90", "side_Å": 12.78, "film's_density_g/cm³": 6.14}, "charge": "+2", "hydrogen_is": "one H on metal and a hydroxyl", "metals_about_the_vacant_site_in_the_perfect_film": "InGaZn", "atoms_within_4_Å_of_the_defect_or_described_below,_by_their_numbers_in_this_cell,_xyz_in_Å": "the vacant site: -0.37 0.07 -0.38; H 161: 0.00 0.00 0.00; H 162: 2.19 2.02 -0.19; O 126: 1.62 2.23 0.62; O 119: 2.88 2.09 -1.60; Ga 33: 1.32 -0.95 0.14; Zn 60: -0.25 1.59 0.45; O 154: -0.82 -0.92 -2.31; In 3: 1.07 2.78 -2.36; O 111: -0.78 2.45 -1.30; In 10: 1.98 4.39 0.81; O 94: 0.47 -2.58 0.32; In 5: 2.79 1.62 2.41; O 129: 4.55 1.45 1.12; In 22: -1.65 0.94 -2.70; O 142: 1.41 4.56 -1.26; Zn 45: 4.04 3.64 -1.66; O 153: 2.37 -0.43 1.61; O 101: 2.69 -0.78 -1.08; O 125: -1.43 1.86 1.90; O 160: 4.14 4.32 0.17; O 149: -2.62 -2.08 -0.02; Zn 57: -1.20 -2.69 1.20; In 24: 4.32 -0.39 0.22; In 28: 3.70 0.48 -2.63; Zn 52: -2.17 -2.26 -1.94; O 104: 0.35 1.16 -3.59; O 86: 2.41 3.73 2.82; Zn 63: 5.60 3.04 0.43; In 26: -3.97 -0.54 0.45; In 13: 0.73 -0.99 -3.85; Zn 55: 0.28 -3.58 -1.43; Zn 67: -1.94 0.64 3.34", "about_this_form": ["The perfect film here is a lower form of the cell, to which the search for this defect led."], "nuclei": [{"nucleus": "²H of atom 161", "is": "an H on metal", "neighbours_(and_how_many_O_each_metal_has)": "Ga at 1.64 Å (3 O), Zn at 1.68 Å (3 O); nearest O at 2.62 and 2.64 Å", "C_Q_MHz": {"r²SCAN": 0.085, "LAK": 0.088, "HSE06": 0.088}, "η": {"r²SCAN": 0.24, "LAK": 0.24, "HSE06": 0.24}}, {"nucleus": "²H of atom 162", "is": "a hydroxyl's H", "neighbours_(and_how_many_O_each_metal_has)": "nearest O at 1.015 and 1.56 Å; its O has Zn at 1.98 Å (3 O), In at 2.21 Å (6 O), In at 2.23 Å (6 O)", "C_Q_MHz": {"r²SCAN": 0.158, "LAK": 0.154, "HSE06": 0.158}, "η": {"r²SCAN": 0.04, "LAK": 0.04, "HSE06": 0.04}}, {"nucleus": "¹⁷O of atom 126", "is": "a hydroxyl's O", "neighbours_(and_how_many_O_each_metal_has)": "Zn at 1.98 Å (3 O), In at 2.21 Å (6 O), In at 2.23 Å (6 O); H at 1.015 Å", "from_the_defect_Å": 1.01, "in_the_perfect_film": "Zn at 1.91 Å (4 O), In at 2.12 Å (6 O), In at 2.22 Å (6 O), In at 2.51 Å (6 O)", "moved_from_there_Å": 0.33, "in_the_perfect_film_in_r²SCAN": {"C_Q_MHz": 2.92, "η": 0.61}, "C_Q_MHz": {"r²SCAN": -3.77, "LAK": -4.12, "HSE06": -3.72}, "η": {"r²SCAN": 0.46, "LAK": 0.39, "HSE06": 0.46}}, {"nucleus": "⁷¹Ga of atom 33", "is": "the nearest metal to an H on metal", "neighbours": "O at 1.84, 1.85 and 1.87 Å; H at 1.64 Å; nearest metal Zn at 3.01 Å", "from_the_defect_Å": 1.64, "in_the_perfect_film": "O at 1.83, 1.87, 1.87 and 1.90 Å; nearest metal In at 3.06 Å", "moved_from_there_Å": 0.28, "in_the_perfect_film_in_r²SCAN": {"C_Q_MHz": -14.6, "η": 0.94}, "C_Q_MHz": {"r²SCAN": -15.3, "LAK": -15.2, "HSE06": -15.8}, "η": {"r²SCAN": 0.32, "LAK": 0.33, "HSE06": 0.33}}], "other_atoms_within_4_Å": {"columns": "the atom (and its neighbours), its distance from the defect in Å, C_Q in MHz in the perfect film in r²SCAN, the same here in r²SCAN, LAK and HSE06, and η here in r²SCAN", "rows": ["O 119 (In2Zn) 1.56 4.75 2.43 2.25 2.59 0.55", "Zn 60 (3 O and 1 H, was 4 O) 1.68 38.7 -18.7 -18.7 -19.5 0.24", "O 154 (In2Zn, was In2Zn2) 2.21 5.00 4.93 4.63 5.13 0.59", "In 3 (5 O, was 6 O) 2.56 -208 -94 -93 -101 0.89", "O 111 (In3Zn) 2.58 3.03 1.14 1.09 1.18 0.94", "In 10 (6 O) 2.59 160 -90 -89 -96 0.36", "O 94 (InGaZn2) 2.64 2.74 3.34 3.24 3.41 0.72", "In 5 (6 O) 2.70 -133 -150 -149 -158 0.46", "O 129 (In2Zn2) 2.76 2.20 1.99 1.85 2.15 0.69", "In 22 (5 O) 2.79 180 241 237 254 0.63", "O 142 (In2Ga) 2.87 3.56 4.41 4.07 4.65 0.37", "Zn 45 (4 O) 2.87 25.9 29.8 30.4 30.3 0.41", "O 153 (In2GaZn) 2.89 2.86 3.24 3.04 3.31 0.73", "O 101 (In3Ga, was In2Ga) 2.97 -4.07 -4.17 -4.01 -4.30 0.67", "O 125 (InZn2, was In2Zn2) 3.02 -2.55 3.70 3.40 3.90 0.41", "O 160 (InZn3) 3.04 1.12 1.27 1.19 1.33 0.47", "O 149 (InZn3) 3.13 2.10 1.94 1.84 2.04 0.89", "Zn 57 (3 O, was 4 O) 3.18 41.4 50.2 51.0 50.7 0.51", "In 24 (5 O) 3.23 153 187 186 198 0.49", "In 28 (5 O) 3.25 352 220 218 231 0.08", "Zn 52 (4 O) 3.33 -19.5 23.5 23.9 23.6 0.32", "O 104 (In3Zn) 3.46 -2.21 1.96 1.82 2.14 0.95", "O 86 (In2Zn2) 3.47 2.97 2.62 2.38 2.86 0.62", "Zn 63 (4 O) 3.62 14.6 14.9 15.2 15.3 0.93", "In 26 (5 O) 3.75 -247 -225 -221 -238 0.81", "In 13 (6 O) 3.79 146 -133 -131 -140 0.64", "Zn 55 (4 O, was 5 O) 3.85 -14.5 -14.4 -14.7 -15.0 0.92", "Zn 67 (4 O) 3.92 31.1 32.8 33.5 33.2 0.63"]}, "run_times": ["r²SCAN ground state, with core levels and field gradients, in VASP, 2 runs (162 to 163 atoms): 543 to 601 s each on 16 vCPUs (Intel Xeon).", "LAK ground state, with core levels and field gradients, in VASP (163 atoms): 947 s on 16 vCPUs (AMD EPYC).", "HSE06 ground state, with core levels and field gradients, in VASP (163 atoms): 3,438 s on 16 vCPUs (AMD EPYC)."]}